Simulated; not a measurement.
{"formula": "Ba2BiScO6", "space_group": "Fm-3m", "property": "phonon spectrum", "method": {"name": "harmonic phonons by finite displacements in r²SCAN", "program": "The DFT code for the forces and phonopy 4.13 for the interpolation, with our own scripts for the force constants and sums", "known_error": "In our tests of r²SCAN on insulators without moments, the highest optical frequency at Γ, without any longitudinal shift, was typically 1.3% from the measured one (91 crystals) and the entropy at 298 K 1.2% (62), with nine in ten within about 6 and 4%, but one soft polar mode was 30% too low."}, "notes": ["The force constants are from frozen waves at 6 distinct wavevectors, on a superlattice that is at least 16 Å across.", "The LO–TO splitting is from Born charges and ε∞ found by perturbation theory with r²SCAN.", "The sums over the modes are given whether or not the crystal survives to each temperature, and leave out anharmonicity and thermal expansion.", "An instability between the calculated wavevectors could be missed, as could a weak one to a uniform strain.", "The Debye temperature is that of a Debye spectrum with the same mean frequency, and can lie far from the usual one, which rests on the sound waves.", "The dispersion's lines are in the reciprocal axes of the conventional cell, and run from Γ up to the wave that doubles the primitive cell. A point with * is interpolated, which is least sure for the lowest branches, and can make a real mode imaginary. At ζ = 0 the longitudinal modes have their shift for that direction.", "The vibrations are calculated without spin–orbit coupling, which can shift them with such heavy atoms.", "The remaining notes are on the crystal's structure and ground state.", "The gap in r²SCAN is typically 20 to 30% too narrow, by our tests."], "structure": {"cell": {"a": 8.383}, "sites": [["Ba", "8c", 0.25, 0.25, 0.25], ["Bi", "4a", 0, 0, 0], ["Sc", "4b", 0.5, 0.5, 0.5], ["O", "24e", 0.2499, 0, 0]], "relaxed_in": "r²SCAN", "starting_structure": "a calculated one from the Alexandria database"}, "values": {"has_imaginary_modes": false, "highest_frequency_cm-1": 713, "optical_frequencies_at_gamma_cm-1": [35, 35, 35, 105, 105, 105, 112, 112, 112, 212, 212, 212, 231, 231, 231, 302, 302, 302, 338, 338, 338, 498, 498, 549, 549, 549, 713], "frequencies_at_zone_boundary_cm-1": {"L": [82, 82, 88, 88, 95, 96, 129, 129, 145, 153, 153, 162, 170, 231, 231, 263, 272, 272, 291, 291, 305, 305, 375, 400, 498, 498, 546, 546, 686, 708], "X": [83, 85, 85, 89, 89, 89, 115, 115, 132, 138, 217, 217, 232, 232, 232, 238, 238, 247, 271, 271, 337, 337, 384, 417, 501, 545, 547, 547, 658, 708]}, "dispersion_cm-1": {"(ζ, 0, 0)": {"ζ = 0": [0, 0, 0, 35, 35, 35, 105, 105, 105, 112, 112, 134, 212, 212, 212, 231, 231, 296, 302, 302, 338, 338, 338, 385, 498, 498, 549, 549, 673, 713], "ζ = 1/2": [61, 61, 68, 95, 97, 97, 99, 114, 114, 138, 138, 155, 226, 226, 231, 237, 237, 254, 293, 293, 336, 336, 362, 401, 499, 516, 548, 548, 666, 711], "ζ = 1": [83, 85, 85, 89, 89, 89, 115, 115, 132, 138, 217, 217, 232, 232, 232, 238, 238, 247, 271, 271, 337, 337, 384, 417, 501, 545, 547, 547, 658, 708]}, "(ζ, ζ, 0)": {"ζ = 0": [0, 0, 0, 35, 35, 35, 105, 105, 105, 112, 112, 134, 212, 212, 212, 231, 231, 296, 302, 302, 338, 338, 338, 385, 498, 498, 549, 549, 673, 713], "ζ = 1/2": [74, 76, 87, 95, 96, 106, 121, 130, 135, 151, 153, 153, 196, 238, 244, 244, 249, 281, 284, 291, 311, 316, 385, 399, 497, 512, 547, 547, 678, 709], "ζ = 1": [83, 85, 85, 89, 89, 89, 115, 115, 132, 138, 217, 217, 232, 232, 232, 238, 238, 247, 271, 271, 337, 337, 384, 417, 501, 545, 547, 547, 658, 708]}, "(ζ, ζ, ζ)": {"ζ = 0": [0, 0, 0, 35, 35, 35, 105, 105, 105, 112, 112, 134, 212, 212, 212, 231, 231, 296, 302, 302, 338, 338, 338, 385, 498, 498, 549, 549, 673, 713], "ζ = 1/4*": [54, 54, 91, 91, 97, 99, 99, 107, 107, 124, 124, 131, 199, 226, 226, 249, 249, 283, 289, 289, 330, 330, 356, 394, 500, 500, 546, 546, 679, 711], "ζ = 1/2": [82, 82, 88, 88, 95, 96, 129, 129, 145, 153, 153, 162, 170, 231, 231, 263, 272, 272, 291, 291, 305, 305, 375, 400, 498, 498, 546, 546, 686, 708]}}, "density_of_states": {"bin_width_cm-1": 40, "percent_of_modes": [0, 4, 20, 12, 4, 10, 11, 9, 4, 4, 2, 0, 5, 8, 0, 0, 3, 4]}, "mean_frequency_cm-1": 276, "mean_frequency_by_element_cm-1": {"Ba": 99, "Bi": 171, "Sc": 279, "O": 353}, "debye_temperature_of_the_mean_frequency_K": 530, "widest_gap_cm-1": 109, "branch_groups": [{"branches": 24, "range_cm-1": [0, 417], "kinetic_energy_percent": {"O": 51, "Ba": 25, "Sc": 12, "Bi": 12}}, {"branches": 4, "range_cm-1": [497, 549], "kinetic_energy_percent": {"O": 98}}, {"branches": 1, "range_cm-1": [658, 686], "kinetic_energy_percent": {"O": 95}}, {"branches": 1, "range_cm-1": [706, 713], "kinetic_energy_percent": {"O": 98}}], "zero_point_energy_meV_per_atom": 51.4, "vibrational_free_energy_meV_per_atom": {"50 K": 51, "100 K": 49, "200 K": 35, "298 K": 13, "600 K": -94, "1000 K": -293}, "vibrational_entropy_J_per_K_mol_atoms": {"50 K": 2.2, "100 K": 7.7, "200 K": 17.8, "298 K": 25.6, "600 K": 41.3, "1000 K": 53.7}, "isochoric_heat_capacity_J_per_K_mol_atoms": {"50 K": 4.9, "100 K": 11.1, "200 K": 17.9, "298 K": 20.9, "600 K": 23.7, "1000 K": 24.5}, "isochoric_specific_heat_at_298_K_J_per_g_K": 0.335, "mean_on_site_force_constant_N_per_m": {"Ba": 93, "Bi": 497, "Sc": 226, "O": 148}, "rms_displacement_along_one_axis_at_298_K_Å": {"Ba": 0.082, "Bi": 0.051, "Sc": 0.062, "O": 0.102}, "rms_displacement_along_one_axis_at_0_K_Å": {"Ba": 0.037, "Bi": 0.025, "Sc": 0.039, "O": 0.064}}, "ground_state": {"method": "r²SCAN", "program": "dft", "energy_above_hull_meV_per_atom": 0, "magnetic_order": "none"}, "notes_on_the_results": {"notes": ["The optical frequencies at Γ are without the shift of the longitudinal modes, which takes none above the highest.", "The zone's boundary is listed only where a wave doubles the cell. The softest mode there has 76% of its kinetic energy on Ba and 20% on Bi, and moves the atoms mostly across the wavevector. Ba moves furthest."]}, "run_times": {"this_property": ["r²SCAN single point (10 atoms, 256 k-points): 12 s on 4 vCPUs (AMD EPYC).", "r²SCAN single point, 24 runs: from 12 s (10 atoms, 256 k-points) to 59 s (40 atoms, 64 k-points) on 16 vCPUs (AMD EPYC), summing to 12 min.", "r²SCAN DFPT permittivity and Born charges with their ground state (10 atoms, 5×5×5 k-mesh, further k-points of its own for the field's response): 18 s on 4 vCPUs (AMD EPYC).", "phonopy, phonon spectrum and thermal properties from given force constants (10 atoms): 2 s on 4 vCPUs (AMD EPYC).", "phonopy, phonon density of states from given force constants (10 atoms): 2 s on 4 vCPUs (AMD EPYC).", "phonopy, phonon dispersion from given force constants (10 atoms): 2 s on 4 vCPUs (AMD EPYC).", "Together these used 3.3 vCPU-hours."]}}